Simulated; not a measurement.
{"formula": "BaAuAl", "space_group": "P4/nmm", "property": "Bader charges", "method": {"name": "r²SCAN, with Bader's analysis of the density", "program": "our DFT code", "known_error": "In our tests on over 100 crystals, our DFT code's and VASP's mean charges of an element differed by 0.01 e in the median, and by about 0.3 e at most, in perchlorates, where our DFT code's match a calculation with all the electrons."}, "notes": ["A Bader charge is not an oxidation state: in a salt it's usually smaller, and in an alloy it also counts how the atoms share the space.", "Our own script averages the atoms' charges, and gives any maximum of the density on a bond between two like atoms of a non-metal or metalloid to those atoms.", "Electrons between the atoms, as in an electride, count as an atom's unless the density has a maximum there.", "The values leave out spin–orbit coupling."], "caution": "The crystal's structure or ground state is in some doubt; see the notes after the results.", "values": {"mean_charges_e": {"Ba": 1.12, "Au": -2.59, "Al": 1.46}, "mean_basin_volumes_Å3": {"Ba": 32.8, "Au": 40.8, "Al": 10.5}}, "structure": {"origin_choice": 2, "cell": {"a": 4.487, "c": 8.354}, "sites": [["Ba", "2c", 0.25, 0.25, 0.3271], ["Au", "2c", 0.25, 0.25, 0.8366], ["Al", "2a", 0.75, 0.25, 0]], "relaxed_in": "r²SCAN", "starting_structure": "a calculated one from the Alexandria database"}, "ground_state": {"method": "r²SCAN", "program": "our DFT code", "energy_above_hull_meV_per_atom": 84, "magnetic_order": "none"}, "notes_on_the_results": {"notes": ["The remaining notes are on the crystal's structure and ground state.", "The crystal lies 84 meV per atom above another structure of this formula, one from OQMD in space group P2_13."]}, "run_times": {"this_property": ["Our DFT code, r²SCAN single point with Bader charges (6 atoms, 512 k-points): 13 s on 4 vCPUs (Intel Xeon)."]}}